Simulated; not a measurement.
{"molecule": "MgCl(NEt2)", "what": "The cross section and rate for the ionisation of chloro(diethylamido)magnesium by electrons, with its polarisability, in the gas", "formula": "C4H10ClMgN", "ligands": {"NEt2": "diethylamido"}, "about": "Each species is calculated as one molecule in vacuum, in its lowest form found. Molecules are chosen to fill series, and some have never been made.", "series": ["The ions of MCl(NEt2), in the gas", "The ions of Mg(NEt2)X, in the gas", "The ions of MgClX, in the gas"], "method": {"structure": "The lowest form found of the neutral, a singlet, from starts that the learned potential OrbMol-v2 proposed. It was relaxed in ωB97X-D3(BJ), in PySCF.", "cross_section": "The binary-encounter-Bethe (BEB) model of Kim and Rudd (Phys. Rev. A 50, 3954), a formula with no fitted constant, on the binding and kinetic energies of Hartree–Fock orbitals from PySCF 2.15.1. Those are in def2-TZVP. The level with the largest share (99%) of the orbital that ωB97X-D3(BJ)'s ion lacks is moved to ωB97M-V's vertical ionisation energy, as is any that lies above that, and the others keep Hartree–Fock's energies, which are often too deep. The rates depend strongly on those levels, so they're rougher than the peak. It's the total over all the ions that a collision gives, but leaves out excitation followed by autoionisation. Orbitals of like energies are listed together. Atoms beyond Ne have that basis uncontracted, and SBKJC core potentials, after Huo and Kim (Chem. Phys. Lett. 319, 576). Ionisation from those cores is left out.", "on_G₀W₀'s_levels": "The same sum, on ωB97X-D3(BJ)'s orbitals in that basis, with their binding energies from PySCF's G₀W₀ (density-fitted, by analytic continuation), and with no level moved. Each estimates a band of the photoelectron spectrum, without spin–orbit coupling, though beyond about 20 eV a real band often breaks up into satellites. Levels that DFT puts deeper than 40 eV only keep DFT's energies, and are marked so. A level's make-up is Löwdin's, in the free atoms' orbitals.", "dipole_and_polarisability": "ωB97M-V without its VV10 term, in PySCF, with all electrons in x2c-TZVPPall and diffuse functions. The polarisability is the electronic part alone, from the dipole in small static fields."}, "checks_against_measurements": ["On 13 measured peak cross sections of main-group molecules (etchants, CO2 and halides of Si, Ga, Ge and Sn), BEB on Hartree–Fock's levels is off by a mean of 1.54 Å² (20.6%), and it misses the limits that were set beforehand (20% in values, 50% in their differences, and 85% of those with the right sign). Its mean signed error is -9.8%, and its largest is 3.71 Å². Its differences between related molecules are 38% off, and 10 of the 11 that are clearly not zero have the right sign. On those 13, BEB on G₀W₀'s levels is off by 22.7%, and misses the limits too. On 7 more (alcohols, oxides of nitrogen and C2H2), which are too few to judge, the two are off by 12.5% and 20.6%, or 16.1% and 19.5% with a rough value for SiMe4.", "The rates, and the cross sections away from the peak, aren't checked.", "On 240 measured photoelectron bands up to 20 eV, of 50 small closed-shell molecules with no metal (matched in order), G₀W₀ is off by a mean of 0.24 eV (1.6%) and at most 1.0 eV, which passes the limit of 3% that was set beforehand. On 58 measured first bands of closed shells, many with heavy atoms, G₀W₀ is off by a mean of 0.15 eV (1.3%) and at most 0.5 eV, which passes the limit of 3% that was set beforehand. Radicals' aren't checked.", "On 16 measured polarisabilities (of hydrides, halides, three metallocenes and OsO4), ωB97M-V is off by a mean of 0.31 Å³ (3.6%), which passes the limit of 6% that was set beforehand, as do its trends. It had no case like this one, so this counts as unchecked."], "vertical_ionisation_energy_eV": {"ωB97M-V": 7.66, "PBE0-D3(BJ)": 7.52, "r²SCAN-D4": 7.46, "B2GP-PLYP-D3(BJ)": 7.67, "CCSD(T)": 7.77}, "Hartree–Fock_orbitals_[binding_eV,kinetic_eV,electrons]": [[8.8, 38.3, 2, "moved to the ionisation energy"], [11.8, 21.7, 4], [11.8, 37.5, 2], [13.0, 22.2, 2], [13.1, 40.8, 2], [13.2, 28.8, 2], [14.1, 29.4, 4], [15.0, 29.0, 2], [15.9, 31.6, 2], [16.5, 24.5, 2], [17.2, 29.1, 2], [17.4, 23.9, 2], [21.5, 34.9, 2], [22.7, 36.9, 2], [26.1, 38.5, 2], [28.0, 14.3, 2], [28.2, 35.6, 2], [31.9, 44.5, 2], [305.8, 436.0, 8], [421.8, 601.9, 2]], "BEB_cross_section_Å²": {"8 eV": 0.0725, "10 eV": 0.527, "12 eV": 1.0, "15 eV": 2.91, "20 eV": 7.08, "30 eV": 13.0, "50 eV": 17.8, "70 eV": 18.7, "100 eV": 18.0, "200 eV": 14.1, "500 eV": 8.14, "1000 eV": 4.9}, "its_peak": {"eV": 71, "Å²": 18.7}, "BEB_rate_coefficient_for_Maxwellian_electrons_m³_per_s": {"kT = 2 eV": {"value": 7e-16, "with_the_methods'_highest_and_lowest_ionisation_energies": [6.6e-16, 7.8e-16]}, "kT = 3 eV": {"value": 4.6e-15, "with_the_methods'_highest_and_lowest_ionisation_energies": [4.4e-15, 4.8e-15]}, "kT = 5 eV": {"value": 2.7e-14, "with_the_methods'_highest_and_lowest_ionisation_energies": [2.6e-14, 2.7e-14]}, "kT = 10 eV": {"value": 1.3e-13, "with_the_methods'_highest_and_lowest_ionisation_energies": [1.3e-13, 1.3e-13]}}, "on_G₀W₀'s_levels": {"G₀W₀_levels_[binding_eV,kinetic_eV,electrons,make-up]": [[7.9, 38.9, 2, "75% N 2p"], [10.9, 38.6, 2, "47% N 2p"], [11.3, 21.8, 4, "99% Cl 3p"], [12.2, 41.4, 2, "68% C 2p"], [12.4, 22.3, 2, "79% Cl 3p"], [12.5, 29.9, 2, "52% C 2p, 47% H 1s"], [13.4, 30.0, 4, "53% C 2p, 38% H 1s"], [14.1, 29.7, 2, "56% C 2p, 33% H 1s"], [14.8, 32.3, 2, "68% C 2p"], [15.5, 25.0, 2, "64% C 2p, 32% H 1s"], [16.1, 29.6, 2, "58% C 2p, 20% H 1s"], [16.2, 24.2, 2, "60% C 2p, 26% H 1s"], [19.2, 35.6, 2, "34% C 2p, 27% H 1s"], [20.4, 38.2, 2, "39% C 2s, 33% H 1s"], [23.0, 39.5, 2, "42% C 2s, 28% H 1s"], [23.7, 14.4, 2, "95% Cl 3s"], [24.7, 36.5, 2, "57% C 2s, 25% H 1s"], [27.1, 44.9, 2, "37% N 2s, 35% C 2s"], [279.9, 435.5, 8, "99% C 1s", "DFT's"], [390.7, 601.4, 2, "100% N 1s", "DFT's"]], "BEB_cross_section_Å²": {"8 eV": 0.0128, "10 eV": 0.426, "12 eV": 1.09, "15 eV": 3.5, "20 eV": 8.22, "30 eV": 14.8, "50 eV": 19.8, "70 eV": 20.6, "100 eV": 19.7, "200 eV": 15.3, "500 eV": 8.78, "1000 eV": 5.28}, "its_peak": {"eV": 69, "Å²": 20.6}, "BEB_rate_coefficient_for_Maxwellian_electrons_m³_per_s": {"kT = 2 eV": 7.1e-16, "kT = 3 eV": 5e-15, "kT = 5 eV": 3e-14, "kT = 10 eV": 1.5e-13}, "agreement": "Its first level, at 7.93 eV, is 4% above ωB97M-V's vertical ionisation energy. Its peak is 10% above that on Hartree–Fock's levels, and its rate at kT = 3 eV is 11% above theirs."}, "in_ωB97M-V": {"dipole_moment_D": 2.68, "mean_polarisability_Å³": 14.5}, "atoms_in_ωB97X-D3(BJ)_Å": "Mg 0.000 0.000 0.000; Cl 0.205 -1.234 1.792; C 0.565 2.922 -0.174; C 0.123 2.475 -1.563; N -0.173 1.062 -1.553; C -0.607 0.522 -2.820; C -0.890 -0.969 -2.678; H -0.234 2.741 0.570; H 1.475 2.377 0.143; H 0.805 3.995 -0.130; H 0.925 2.716 -2.294; H -0.760 3.074 -1.873; H -1.523 1.032 -3.187; H 0.161 0.672 -3.609; H -1.224 -1.429 -3.621; H -1.688 -1.148 -1.933; H 0.020 -1.514 -2.361", "run_times": ["ωB97X-D3(BJ) relaxations of a neutral species, with its vibrations, and its single points in four functionals and with spin–orbit coupling, and its ions at that structure, its Hartree–Fock orbitals and its dipole in small fields, in PySCF (17 atoms): 585 s on 8 vCPUs (AMD EPYC).", "ωB97X-D3(BJ) single points of a neutral and its cation, with the neutral's Hartree–Fock orbitals and G0W0 levels, in PySCF (17 atoms): 123 s on 8 vCPUs (AMD EPYC)."]}